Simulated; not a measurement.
{"material": "amorphous Ta₅₆Pb₄₄ oxide", "family": "optical oxide films and glasses", "design": {"base": "Ta", "second": "Pb", "second_percent": 44, "third": null, "third_percent": 0, "fourth": null, "fourth_percent": 0}, "nominal_atomic_percent": {"O": 64.79, "Pb": 15.49, "Ta": 19.72}, "method": "One cell of this glass, which learned potentials quenched from the melt and DFT then relaxed. One cell's values scatter about the glass's. Springs kept the hot anions from pairing. So fast a quench leaves more disorder than a real glass has, and the composition may really crystallise or unmix. VASP then calculated the cells in r²SCAN+rVV10 at one k-point, without spin. A cell counts as relaxed if no force is over 0.15 eV/Å. A learned potential proposes how the ions follow a strain or a field, and directions in which it slides are pinned. That can leave one cell's modulus a fifth too high. The moduli are Voigt's averages, an upper bound. Neighbours are counted within 1.32 times the cation's usual distance to its three nearest anions, and their means are over the cations. The mean bond length averages each kind of bond's median. The formation energy is from the elements' crystals and molecules, whose runs had their own cutoff and k-meshes, with no correction. The electrons' responses are plain r²SCAN's. The spectrum is of independent electrons on a finer mesh, with the empty bands raised by HSE06's shift. Tauc's line is fitted where α is 30,000 to 200,000 per cm, and no gap is given where it ends well below the cells' lowest transitions. The index is at 633 nm, from ε∞ in a finite field, with that spectrum's dispersion.", "check_against_measurements": {"summary": "Against measurements on dense films and bulk glasses of oxides and oxynitrides, this method's mean error, and its root-mean-square error in a change, were: density 1% low and 5% (45 cases); Young's modulus 18% low and 21% (29 cases); index 1% high and 3% (34 cases); dielectric constant κ 3% low and 37% (76 cases); Tauc gap 13% low and 23% (31 cases, and 1 with no value). Over amorphous materials of all sorts, they were 1% high and 2% for 50 bond lengths, and 1% high and 13% for 53 coordination numbers. No formation energy or thermal conductivity was compared.", "properties": {"density": {"bar": "met", "least_change_taken_as_resolved": "12%"}, "Young's modulus": {"bar": "missed, with an error in a change of 21% (23% among films), against a bar of 11% and 64% for predicting no change", "least_change_taken_as_resolved": "26%"}, "refractive index": {"bar": "missed, with an error in a change of 4.1% among films, against a bar of 3.5% and 19% for predicting no change", "least_change_taken_as_resolved": "7%"}, "dielectric constant κ": {"bar": "missed, with an error in a change of 37% (45% among films), against a bar of 15% and 90% for predicting no change", "least_change_taken_as_resolved": "57%"}, "Tauc gap": {"bar": "missed, with an error in a change of 23%, against a bar of 9% and 39% for predicting no change", "least_change_taken_as_resolved": "26%"}, "mean bond length": {"bar": "missed, with an error in a change of 2.7% among films, against a bar of 2% and 22% for predicting no change", "least_change_taken_as_resolved": "4%"}, "mean coordination number": {"bar": "missed, with an error in a change of 13% (15% among films), against a bar of 10% and 69% for predicting no change", "least_change_taken_as_resolved": "17%"}}}, "atoms_in_the_cell": {"O": 66, "Pb": 16, "Ta": 20}, "density_g_per_cm3": 8.221, "youngs_modulus_gpa": 43.3, "mean_coordination": 5.417, "mean_bond_length_angstrom": 2.175, "formation_energy_ev_per_atom": -2.509, "static_dielectric_constant": 24.231, "refractive_index": 2.218, "tauc_gap_ev": 3.908, "bulk_modulus_gpa": 42.036, "shear_modulus_gpa": 16.299, "electronic_dielectric_constant": 4.667, "hse06_gap_between_levels_at_gamma_ev": 4.042, "failures": [], "structure_from_the_learned_potential": {"cubic_cell_side_angstrom": 12.037, "positions_angstrom": {"O": [[4.595, 0.977, 3.881], [9.236, 1.909, 4.269], [9.101, 1.457, 10.341], [10.066, 8.274, 11.511], [1.914, 11.704, 5.715], [0.253, 7.843, 2.251], [7.052, 8.97, 1.059], [8.166, 11.102, 0.107], [12.013, 10.464, 0.463], [6.948, 8.969, 7.213], [10.519, 3.925, 2.923], [1.919, 3.113, 9.122], [11.069, 0.34, 7.173], [0.21, 9.052, 9.527], [10.031, 11.063, 9.939], [7.434, 3.823, 10.329], [6.164, 10.362, 2.773], [6.732, 0.782, 10.89], [5.658, 6.696, 8.182], [5.166, 10.468, 11.743], [10.075, 9.221, 2.218], [8.211, 7.107, 2.772], [4.785, 9.315, 9.149], [5.466, 8.506, 4.481], [3.559, 1.031, 10.269], [11.412, 1.811, 9.491], [4.716, 10.602, 6.057], [8.001, 7.32, 9.574], [4.061, 4.037, 7.522], [0.7, 1.83, 2.447], [4.575, 3.524, 10.316], [5.944, 5.818, 5.218], [10.724, 0.426, 2.626], [2.098, 0.211, 0.634], [0.752, 5.994, 5.346], [3.918, 2.934, 1.759], [7.128, 11.548, 5.491], [0.258, 5.912, 10.215], [0.871, 7.859, 11.923], [6.32, 2.977, 0.769], [3.446, 8.365, 0.719], [1.054, 10.986, 3.004], [1.366, 6.96, 8.051], [1.474, 8.851, 5.682], [7.058, 0.688, 1.98], [4.845, 0.351, 1.084], [9.205, 2.718, 0.433], [4.112, 1.244, 7.657], [7.444, 9.918, 9.688], [10.353, 4.126, 10.334], [2.112, 5.658, 1.223], [7.902, 9.136, 4.424], [0.045, 3.408, 0.17], [3.657, 6.596, 5.987], [6.79, 4.234, 7.222], [5.548, 6.947, 2.498], [3.929, 4.903, 3.668], [2.87, 10.348, 10.805], [3.026, 7.495, 10.229], [11.498, 0.792, 12.026], [8.218, 0.212, 8.344], [6.444, 2.914, 3.599], [2.861, 7.47, 3.356], [12.007, 2.455, 5.013], [9.506, 2.829, 7.609], [5.793, 7.803, 10.902]], "Pb": [[9.937, 8.871, 9.186], [8.611, 11.818, 3.573], [3.43, 10.965, 4.0], [9.901, 7.867, 3.964], [11.235, 5.377, 0.152], [8.575, 4.762, 8.646], [8.308, 3.994, 4.183], [3.316, 11.108, 7.726], [5.809, 1.43, 5.911], [0.976, 1.506, 6.701], [0.272, 11.476, 10.281], [2.067, 3.885, 2.844], [12.028, 4.245, 8.648], [4.68, 4.546, 0.245], [0.147, 10.518, 5.072], [7.919, 7.184, 11.95]], "Ta": [[8.156, 11.575, 10.206], [6.504, 11.074, 1.037], [1.806, 7.11, 6.213], [10.769, 2.418, 11.311], [3.676, 2.7, 8.948], [4.488, 6.549, 4.083], [5.413, 1.909, 2.415], [5.354, 5.315, 6.96], [4.175, 8.828, 10.989], [7.571, 2.441, 11.49], [1.168, 7.52, 9.942], [2.043, 7.425, 1.635], [9.877, 1.212, 8.33], [6.431, 9.815, 5.638], [10.993, 2.26, 3.499], [3.604, 11.906, 11.665], [6.794, 8.364, 2.876], [6.455, 8.286, 9.003], [11.265, 8.834, 0.848], [0.376, 0.13, 1.705]]}}, "structure_relaxed_by_dft": {"cubic_cell_side_angstrom": 11.73, "positions_angstrom": {"O": [[4.615, 0.838, 3.916], [9.291, 2.288, 4.143], [8.604, 1.624, 9.83], [9.756, 8.259, 11.007], [1.814, 11.589, 5.509], [0.189, 8.126, 2.35], [6.927, 8.492, 1.053], [7.962, 10.815, 0.015], [11.26, 10.59, 0.519], [6.747, 8.713, 6.862], [10.627, 4.59, 2.892], [2.033, 3.197, 9.518], [10.698, 0.285, 6.624], [0.274, 9.018, 9.08], [9.711, 11.044, 9.411], [7.346, 4.264, 9.946], [6.146, 9.789, 3.002], [6.353, 0.798, 10.397], [5.506, 6.39, 7.773], [5.187, 10.015, 11.489], [9.474, 8.832, 2.119], [8.034, 6.336, 2.683], [4.563, 8.855, 8.878], [5.341, 7.836, 4.337], [3.382, 1.005, 10.383], [10.984, 1.748, 8.976], [4.704, 10.329, 5.73], [7.904, 7.073, 9.075], [3.738, 3.78, 7.458], [0.966, 2.133, 2.44], [5.088, 3.084, 9.996], [5.492, 5.093, 4.848], [10.364, 1.331, 2.074], [2.141, 11.649, 0.993], [0.227, 6.577, 5.459], [3.863, 2.395, 1.918], [7.289, 11.122, 5.187], [0.04, 6.075, 9.962], [0.808, 8.087, 11.702], [6.148, 2.786, 0.802], [3.434, 8.245, 0.91], [0.325, 11.107, 3.087], [1.677, 6.944, 7.936], [1.984, 8.934, 5.81], [7.142, 0.378, 2.19], [4.929, 0.027, 1.284], [8.704, 2.891, 0.147], [3.912, 1.063, 7.71], [7.174, 9.649, 9.336], [10.138, 4.07, 9.644], [1.595, 5.752, 1.205], [7.822, 8.376, 4.361], [11.452, 3.579, 0.21], [3.377, 5.992, 5.719], [6.491, 3.826, 6.885], [5.343, 6.416, 2.249], [3.379, 4.737, 3.0], [2.864, 9.952, 10.561], [2.926, 7.039, 10.299], [11.503, 1.137, 11.445], [7.757, 0.203, 7.892], [6.466, 2.688, 3.726], [2.626, 7.322, 3.495], [0.207, 2.83, 4.895], [9.052, 2.671, 7.03], [5.754, 7.372, 10.546]], "Pb": [[9.719, 8.788, 8.714], [8.96, 0.04, 3.564], [3.308, 10.684, 3.872], [9.926, 7.228, 3.82], [10.997, 5.521, 0.75], [8.481, 4.762, 8.098], [7.899, 4.079, 4.621], [3.146, 10.502, 7.46], [5.888, 1.094, 6.094], [0.93, 1.603, 6.603], [0.322, 11.473, 9.798], [2.746, 2.679, 3.857], [0.38, 4.356, 8.472], [3.78, 4.262, 0.711], [0.043, 10.229, 5.159], [7.834, 6.6, 11.331]], "Ta": [[7.78, 11.357, 9.848], [6.508, 10.461, 1.183], [1.817, 7.108, 6.075], [10.282, 2.593, 10.834], [3.665, 2.471, 8.989], [4.233, 6.19, 3.814], [5.626, 1.673, 2.418], [5.023, 4.931, 6.722], [4.167, 8.387, 10.786], [7.01, 2.646, 10.83], [1.131, 7.522, 9.793], [1.869, 7.479, 1.714], [9.483, 1.117, 7.846], [6.398, 9.492, 5.16], [10.937, 2.825, 3.319], [3.588, 11.392, 11.583], [6.762, 7.677, 2.786], [6.306, 8.004, 8.578], [10.748, 8.85, 0.786], [0.302, 0.476, 1.58]]}}, "run_times": ["melt and quench on the learned potential PET-MAD-S 1.6 (with VASP's single points, to correct its pressure), 6 runs (100 to 102 atoms): 4,401 to 9,115 s each on 4 vCPUs (AMD EPYC, Intel Xeon).", "r²SCAN+rVV10 relaxation in VASP, 6 runs (100 to 102 atoms): 785 to 8,013 s each on 16 vCPUs (AMD EPYC, Intel Xeon).", "r²SCAN response to a field in VASP, 4 runs (100 to 102 atoms): 1,453 to 5,117 s each on 16 vCPUs (AMD EPYC, Intel Xeon).", "r²SCAN response to a field in VASP (again, by damped steps, as the Born charges had missed their sum rule), with no result, 2 runs: 3,576 to 7,231 s each on 16 vCPUs (AMD EPYC, Intel Xeon).", "r²SCAN+rVV10 force constants in VASP, 3 runs (100 to 102 atoms): 855 to 1,434 s each on 16 vCPUs (AMD EPYC).", "r²SCAN+rVV10 elastic constants in VASP, 6 runs (100 to 102 atoms): 1,108 to 1,982 s each on 16 vCPUs (AMD EPYC, Intel Xeon).", "HSE06 levels in VASP, 4 runs (100 to 102 atoms): 274 to 521 s each on 16 vCPUs (AMD EPYC, Intel Xeon).", "r²SCAN optical spectrum in VASP, 4 runs (100 to 102 atoms): 685 to 1,986 s each on 16 vCPUs (AMD EPYC, Intel Xeon).", "r²SCAN response to a field in VASP (again, by damped steps, as the Born charges had missed their sum rule), 2 runs (100 to 102 atoms): 3,986 to 4,474 s each on 16 vCPUs (AMD EPYC)."]}